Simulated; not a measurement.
{"formula": "Mn3(PO4)2", "space_group": "P2_1/c", "property": "relaxed structure and formation energy", "method": {"name": "r²SCAN+U (U = 1.7 eV on Mn)", "program": "dft", "known_error": "On oxides and halides with a U in our tests, it missed measured formation enthalpies by 0.03 eV per atom and volumes by 1% on average. Its competing phases and elements may have used any of our builds. Put on one zero, their energies agreed within 0.13 meV per atom in nine of ten, but about one magnetic run in fifty ended in another state."}, "notes": ["A learned potential took the relaxation's first steps, and DFT finished it. No distortion of lower symmetry was looked for, except any that an order of spins or orbitals brings, so the crystal may be unstable against one.", "The hull is built from a list of measured and predicted phases of these elements, in the same method. Most of those were relaxed by a learned potential and then loosely by DFT, which in a few left the potential's cell as it was.", "The energies of the metals with a U, and of O₂, F₂ and Cl₂, each have a shift that is fitted to measured formation enthalpies.", "A label such as Mn1 counts that element's sites, in the structure's order.", "The formation energy is relative to Mn's fitted energy, black P (measured enthalpies usually start from red P or else from white P, which lies higher) and O₂'s fitted energy.", "In our tests on oxides of divalent Mn or Ni, the gap in r²SCAN with a U was mostly too narrow, by up to 1.8 eV.", "r²SCAN+U can choose the wrong magnetic order, or give one to a crystal that really has none."], "caution": "Some of these results are doubtful; see the notes after them.", "structure": {"cell": {"a": 8.793, "b": 11.509, "c": 6.261, "beta": 98.9}, "sites": [["Mn", "4e", 0.0581, 0.115, 0.1514], ["Mn", "4e", 0.2744, 0.0747, 0.6686], ["Mn", "4e", 0.3656, 0.6944, 0.6261], ["P", "4e", 0.0875, 0.6393, 0.888], ["P", "4e", 0.3929, 0.086, 0.1922], ["O", "4e", 0.0646, 0.205, 0.604], ["O", "4e", 0.0722, 0.5678, 0.6765], ["O", "4e", 0.1251, 0.567, 0.0952], ["O", "4e", 0.2186, 0.7272, 0.8745], ["O", "4e", 0.2711, 0.0819, 0.9874], ["O", "4e", 0.2992, 0.1243, 0.3678], ["O", "4e", 0.4677, 0.5348, 0.7413], ["O", "4e", 0.4819, 0.6766, 0.3321]], "relaxed_in": "r²SCAN+U (U = 1.7 eV on Mn)", "before_relaxation": {"source": "a calculated one from the Materials Project", "space_group": "P2_1/c", "cell": {"a": 9.001, "b": 11.621, "c": 6.347, "beta": 99.28}, "sites": [["Mn", "4e", 0.0668, 0.1167, 0.1375], ["Mn", "4e", 0.2744, 0.0769, 0.6665], ["Mn", "4e", 0.3644, 0.6934, 0.6224], ["P", "4e", 0.0916, 0.6365, 0.8882], ["P", "4e", 0.3955, 0.0876, 0.1933], ["O", "4e", 0.0577, 0.2034, 0.6033], ["O", "4e", 0.0723, 0.5655, 0.6758], ["O", "4e", 0.13, 0.5639, 0.0926], ["O", "4e", 0.2226, 0.7229, 0.8724], ["O", "4e", 0.275, 0.0859, 0.9869], ["O", "4e", 0.302, 0.1262, 0.3666], ["O", "4e", 0.4676, 0.5336, 0.7396], ["O", "4e", 0.4806, 0.6778, 0.3287]]}}, "values": {"formation_energy_eV_per_atom": -2.427, "energy_above_hull_meV_per_atom": 0, "band_gap_eV": 3.21, "gap_is_direct": false, "least_direct_gap_eV": 3.45, "density_g_per_cm3": 3.76, "volume_Å3_per_atom": 12.04, "magnetic_order": "ferrimagnetic", "kind_of_order_is_decided_in_this_method": false, "net_moment_μB_per_formula_unit": 5.0, "dimensions_of_bonding": 3, "is_polar": false, "nearest_neighbours_Å": {"P–O": 1.53, "Mn–O": 2.0}, "neighbours": {"Mn1": "6 O at 2.09 to 2.49 Å", "Mn2 and Mn3": "5 O at 2.00 to 2.36 Å", "P1 and P2": "4 O at 1.53 to 1.55 Å", "O1, O3, O5 and O6": "1 P at 1.53 to 1.54 Å and 2 Mn (1 at 2.00 to 2.10 and 1 at 2.30 to 2.49 Å)", "O2, O4, O7 and O8": "1 P at 1.54 to 1.55 Å and 2 Mn at 2.08 to 2.30 Å"}, "shortest_distances_of_other_pairs_Å": {"Mn–Mn": 3.32}, "lowest_mixture_of_other_formulas": [{"formula": "Mn4O(PO4)2", "space_group": "P2_1/c", "share_of_atoms": 0.577, "formation_energy_eV_per_atom": -2.37, "structure_is_from": "the Materials Project"}, {"formula": "Mn2P2O7", "space_group": "C2/m", "share_of_atoms": 0.423, "formation_energy_eV_per_atom": -2.459}], "energy_above_that_mixture_meV_per_atom": -19}, "measured": ["Measured on Mn3(PO4)2 (phase not stated): density 3.798 g/cm³ (X-ray cell).", "Measured on Mn3(PO4)2 (phase not stated): formation enthalpy -771 kcal/mol (298 K).", "Measured on Mn3(PO4)2 (amorphous): formation enthalpy -3076.5 kJ/mol (298 K).", "Measured on Mn3(PO4)2 (phase not stated): formation enthalpy -2.4848 eV/atom (298 K)."], "notes_on_the_results": {"notes": ["Through its 6 O, Mn1 shares edges with 1 Mn and 1 P, and corners with 4 Mn (Mn–O–Mn 108 to 130°) and 4 P. Through its 5 O, Mn2 shares corners with 5 Mn (Mn–O–Mn 105 to 130°) and 5 P. Through its 5 O, Mn3 shares edges with 2 Mn, and corners with 1 Mn (Mn–O–Mn 105°) and 5 P. Through its 4 O, P1 shares corners with 8 Mn. Through its 4 O, P2 shares an edge with 1 Mn, and corners with 6 Mn.", "Another structure of this formula, a measured one (COD 1535059) in space group P2_1/c too, lies 5 meV per atom below the crystal, which counts as a tie, and has nearly the same volume.", "The magnetic order is undecided, since the lowest states are too close to rank with confidence.", "The gap depends on the order: in r²SCAN+U and on the same k-points, another state, with opposed spins and no net moment, has a gap that is 0.22 eV wider.", "Occupations of the d shells' natural orbitals, out of 1 for each spin, with U = 1.7 eV on Mn: Mn1, majority 1.00 × 4, 0.99 and minority 0.09, 0.05, 0.03, 0.02 × 2; Mn2, majority 1.00 × 3, 0.99, 0.97 and minority 0.10, 0.05, 0.04, 0.03, 0.02; Mn3, majority 1.00 × 3, 0.99 × 2 and minority 0.08, 0.06, 0.04, 0.02 × 2.", "The band gap runs from the top of the valence bands at a point near k = (0.11, 0, −0.5) in the minority spin to the bottom of the conduction bands at Γ in the other. The least direct gap within one spin lies at Γ. Here k is in the reciprocal axes of the conventional cell."]}, "run_times": {"relaxation_and_ground_state": ["The learned potential PET-OMat, first guess at the structure, which DFT may not use (52 atoms): 15 s on 4 vCPUs (AMD EPYC).", "r²SCAN+U single point, 77 runs (spin-polarised): from 16 s (52 atoms, 20 k-points, light settings) to 88 s (104 atoms, 36 k-points) on 16 vCPUs, summing to 39 min.", "r²SCAN+U single point, 2 runs (52 atoms, 72 k-points, spin-polarised): 1.7 to 2.5 min each on 4 vCPUs (AMD EPYC 9R45).", "r²SCAN+U relaxation (52 atoms, 20 k-points, spin-polarised, 6 steps): 5 s on one H100 GPU.", "r²SCAN+U single point with band energies, 2 runs (52 atoms, 72 k-points, spin-polarised): 62 s (bands at 21 k-points) and 85 s (bands at 64 k-points) on 16 vCPUs (AMD EPYC).", "Together these used 11 vCPU-hours and 5 s of an H100."]}}